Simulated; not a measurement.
{"title": "Selective deposition: Mo(PhEt)₂ [bis(ethylbenzene)molybdenum] on a layer of the inhibitor hexyne [3-hexyne] on bare W(110)", "layer": {"each_molecule_binds_by": "hexyne → C₆H₉* + ½ H₂", "molecules_in_the_full_cell": 5, "molecules_per_nm2": 3.4, "note": "The layer is taken as given here, whether or not it would form and last at a process's temperature."}, "notation": "A star marks what is bound to the surface, and an inhibitor's group is written as its formula in square brackets.", "series": [{"series": "Selective deposition: Mo(PhEt)₂ [bis(ethylbenzene)molybdenum] on a layer of hexyne [3-hexyne] on each surface", "what_changes": "the surface"}, {"series": "Selective deposition: each precursor on a layer of hexyne [3-hexyne] on bare W(110)", "what_changes": "the precursor"}, {"series": "Selective deposition: Mo(PhEt)₂ [bis(ethylbenzene)molybdenum] on a layer of each inhibitor on bare W(110)", "what_changes": "the inhibitor"}], "method": {"slab": "The slab was cut from the bulk crystal, with 4 atomic layers. The lowest 2 are held at the bulk's places. Its pattern was then repeated in a wider cell. Learned potentials proposed the layer's packing. For this record DFT relaxed all but the 42 held atoms of the slab's 159 (W₈₄C₃₀H₄₅), in a periodic cell of 12.94 by 12.94 Å at 118° (1.48 nm²) that is 32.5 Å high. Those atoms and that height are the full layer's.", "dft": "Plane-wave PAW DFT, with a cutoff of 510 eV (around which the plane waves fade out), a 2×2 mesh of k-points shifted from Γ by 0.5 and 0.5 of a step, Gaussian smearing of 0.2 eV and a dipole correction. Each gas is one molecule in a box, at the same cutoff. Structures were converged on r²SCAN+rVV10's own forces, to 0.05 eV/Å, or at worst 0.1, unless a doubt says otherwise, by our optimiser, in which a learned potential only chooses the next point. Each energy is then a single point with a search for lower electronic states, magnetic ones included. The values in optB88-vdW and rev-vdW-DF2 are such single points on r²SCAN+rVV10's structures, and not those methods' own minima or saddles.", "search": "The structures were proposed by the potential PET-MAD (PET-MAD-S 1.6, learned from r²SCAN without spin), with D3(BJ) added. For binding, the whole precursor was dropped on the layer from up to 30 starts, and the lowest were briefly annealed with the layer. A reaction's own start counts as bound too, unless the potential's way in to it has a hump that would hinder it. A lower start behind such a hump is noted, or listed as a reaction if it binds by over 1.8 eV. Each search's energies count from the lowest, in DFT, of a few forms of the layer alone, among them any lower one that it had itself made. These reactions were searched, unless a note says otherwise: the sort that is fastest on the clean face and up to two others, at the roomiest places that the layer leaves, and the likeliest of a few sorts of attack on the inhibitor. For each, the precursor was lowered into the layer from up to 30 starts, held with its bonds half made, and annealed. The lowest structures were climbed to saddles, or scanned along those bonds. Where the top was low, the precursor was also drawn back out by stages, to look for a higher point on its way in. DFT then converged the best path's top and its products, but didn't follow the path between them. A saddle has a negative curvature in DFT along the reacting bonds, and may have soft unstable motions besides. Where none was reached, the top is a structure that springs held, without the springs' energy, which can lie above or below the true saddle. Where the way in has a top too, the values are for the one whose free energy at 500 K is estimated to be higher, and each rate takes whichever is higher by its own method and temperature. A second learned potential also annealed some of the best structures, and its structure is used where DFT found that clearly lower. A lower pose or path, or another reaction altogether, may exist.", "states": "All of these are r²SCAN+rVV10's, unless a key names another method. An atom's number is its place in the cell, and a bonded neighbour is any atom within about 1.3 times the sum of the covalent radii, which at a saddle can be a mere contact. Energies count from the surface before the step, with any arriving gas far away. The dipole is the whole cell's, and is positive where its positive end is on top. The room above a site is the mean distance to the inhibitors' nearest heavy atom from points 1.5, 3 and 4.5 Å above it, each counted up to 6 Å. Positions are those of the precursor and the atoms that hold it, with the vacuum along +z.", "rates": "Rates are by transition-state theory, from each named method's energies on r²SCAN+rVV10's structures, with a value for each temperature. The spread is the range of the methods' logarithms. rev-vdW-DF2 and optB88-vdW are close kin, so their agreement shows little. Gases are ideal, with their translation, rigid rotation, symmetry number and spin. Estimated vibrations come from a rule of ours, which turns a gas's rigid motions into soft vibrations and is fitted to calculated ones, so their prefactors are only typical ones. On 919 calculated states, most of them outside that fit, it misses the free energy's thermal part by 12% on average (about 13-fold in a rate at 280 °C), and by far more with bulky ligands, so it's shifted to match a like calculated state where there is one. For a bulky precursor that is bonded or reacting on an insulator's layer, that shift instead comes from fits of ours to how tightly its structure is held, made on about 4,000 calculated states. With each face left out in turn, they miss those states' thermal part by 5% on average (about threefold in a rate at 250 °C). They're less sure in the most crowded states, and at a top that is no saddle. On a conductor's layer the same fits are used, and are less sure, since they were made on insulators. They're corrected there by half of their mean miss on the clean face, for that precursor or else for others. Every site is taken to cover 0.2 nm², to match the calculated one, to ignore its neighbours and to trap each molecule that strikes it while it's empty. Desorption follows from that by detailed balance. “At once” marks a constant over kT/h, about 10¹³ s⁻¹, where this theory fails and no spread is given. A reaction's rate is how fast an unreacted site is converted for good, if that were its only reaction. A product can fall back until its by-product leaves, or until a further step uses it up, which is assumed to take a second. Only the time that a site spends unreacted is counted, so a rate can exceed that step's. An H atom that splits off an arriving molecule on a metal is assumed not to return. The rate includes the wait for a molecule, so it can't exceed the collisions, and methods that all reach that limit may still differ on the barrier. Tunnelling, other conformers and a weakly bound molecule's free gliding are left out, so the spread isn't the whole error. These are single steps on an ideal face, and not rates of growth."}, "known_errors": ["This method's transition states missed our check against measurements: r²SCAN+rVV10 put 18 of 19, mostly of small molecules on silicon and metals, lower against the gas than experiments do, and was off by 0.38 eV on average (76% of their mean size, or 3.7 decades in a rate at 250 °C), and rev-vdW-DF2 by 0.30 eV (59%). A second check judged r²SCAN+rVV10's mean errors by pass marks that we fixed beforehand. Its measurements are mostly of small molecules, and its desorptions mostly of weakly bound ones, near 200 K. The 55 free-energy barriers to desorption from metals were 22% off, mostly too high, which passes, but is no better than guessing one value for all (rev-vdW-DF2 was 30% off, mostly too low, and misses). Without Au and Ag r²SCAN+rVV10's error is 32%, which would miss. The 31 on bare oxides and graphite were 18% off, which passes (rev-vdW-DF2 was 29% off, and misses). The 20 prefactors of desorption were 1.5 decades off, mostly too high, which only just passes, but is no better than guessing one value for all. The 16 free-energy barriers to a first reaction on metals were 26% off, mostly too low, which misses (rev-vdW-DF2 was 26% off, mostly too low, and misses). The 14 free-energy barriers to a layer's decomposition on metals were 51% off, mostly too high, which misses, and is no better than guessing one value for all (rev-vdW-DF2 was 50% off, and misses). The worst was four times too high, in a perfect layer that left its fragments no free site, and 3 more layers gave no value. The 10 chances that a precursor reacts at a collision were 4.2 decades off, too high in 8, which misses, and is no better than guessing one value for all (rev-vdW-DF2 was 4.0 decades off, too high in 8, and misses). About half of those references are our estimates from the dose that saturates a face, whereas the calculation is for its best site. The 12 chances that H₂ or CH₄ reacts at a collision with a metal were 1.6 decades off, too high in 12, which passes (rev-vdW-DF2 was 1.0 decades off, too high in 10, and passes). The 43 full layers' densities were 27% off, which misses. On metals the outcome was right for 42 of 43 molecules that react on heating, and 18 of 27 that leave whole, which misses. Another 5 of its slowest cases hadn't ended. No rate was checked for a precursor of Mo, Ru or Hf, on a native oxide, or for any precursor on a layer.", "The layer is one packing in a small periodic cell, on an ideal slab, and a missing molecule repeats in every cell. A real layer has a range of gaps, and boundaries and dirt, and can spread aside to make room. A co-reactant can also change it, as by hydrolysing a silane's remaining ligands. So these numbers don't say whether a real film grows. No barrier in a layer has been checked against a measurement.", "Forty cases on layers were searched again, from another seed and with twice the effort. In r²SCAN+rVV10, 76 bound states moved by 0.06 eV on average (5% of the binding), and three were lower by 0.2 to 0.9 eV. 126 reactions' tops moved by 0.15 eV (13% of their mean distance from the gas's level): 12 were lower by 0.2 to 1.3 eV, and 14 higher by 0.2 to 1.0. So the fastest rate at 250 °C moved over a hundredfold on 17 of 75 faces. Both searches share their potentials and their rules for sites, and can miss the same path.", "Outside the rates, energies are electronic ones, extrapolated to no smearing, with no zero-point, thermal or entropy terms and no spin–orbit coupling. They hold for this slab and coverage, and the slab's size wasn't varied for this case.", "These are calculated steps on ideal slabs, and no forecast of whether or where a film grows, even where the methods agree. A rule that we built on such steps called 22 of 50 published cases of selective deposition rightly (44%), where always saying “no selectivity” gets 25."], "on_the_full_layer": {"doubts": ["Some of these results are doubtful; see the notes after them."], "the_layer_alone": {"room_above_the_roomiest_site_Å": 2.6, "work_function_eV": 3.53, "dipole_e_Å": 1.24}, "binding": {"value": {"quantity": "adsorption energy of the whole precursor, which is negative where it binds", "eV": {"r²SCAN+rVV10": -0.85, "optB88-vdW": -1.08, "rev-vdW-DF2": -0.76}, "agreement": "The slab's 3 methods with dispersion agree on the sign, and span 0.32 eV, or 38% of r²SCAN+rVV10's value."}, "held_by": "no bond or hydrogen bond, going by distances", "shortest_distances_Å": {"its H to an inhibitor's H": 2.04}, "height_of_its_Mo_above_the_undisturbed_layer's_highest_heavy_atom_Å": 3.4, "bader_charge_of_the_bound_molecule_e": 0.17}, "reactions": [{"sort": "scission of one of its C–H bonds", "equation": "Mo(PhEt)₂ → C₁₆H₁₉Mo* + H*, by C–H scission", "outcome": "DFT converged a saddle, which in the learned potential leads from the whole precursor to the products. On the way in between the inhibitors, the potential found no hump that lay above both its own top of the reaction and a level 1.1 eV under the gas.", "values": [{"quantity": "energy of the saddle, from the layer and the gas apart", "eV": {"r²SCAN+rVV10": 1.2, "optB88-vdW": 1.13, "rev-vdW-DF2": 1.35}, "agreement": "The slab's 3 methods with dispersion agree on the sign, and span 0.22 eV, or 18% of r²SCAN+rVV10's value."}, {"quantity": "barrier, from the bound precursor to the saddle", "eV": {"r²SCAN+rVV10": 2.05, "optB88-vdW": 2.21, "rev-vdW-DF2": 2.11}, "agreement": "The slab's 3 methods with dispersion span 0.16 eV, or 8% of r²SCAN+rVV10's value."}, {"quantity": "that top less the same reaction's on the clean face, each from its own reactants apart, in its own cell and at its own best site, which needn't be the same one", "eV": {"r²SCAN+rVV10": 5.52, "optB88-vdW": 4.56, "rev-vdW-DF2": 5.06}, "agreement": "The slab's 3 methods with dispersion agree on the sign, and span 0.96 eV, or 17% of r²SCAN+rVV10's value."}, {"quantity": "reaction energy with all the products on the surface, from the layer and the gas apart", "eV": {"r²SCAN+rVV10": 0.56, "optB88-vdW": 0.58, "rev-vdW-DF2": 0.82}, "agreement": "The slab's 3 methods with dispersion agree on the sign, and span 0.26 eV, or 46% of r²SCAN+rVV10's value."}], "states": [{"state": "the reaction's top", "energy_eV": 1.2, "lengths_Å": {"C161–H169": 1.68, "H169–W77": 1.84, "C161–W77": 2.56}, "height_of_its_Mo_above_the_undisturbed_layer's_highest_heavy_atom_Å": 3.2, "bonded_neighbours_Å": {"W77": "H169 1.84, C161 2.56, 10 W at 2.67 to 3.22", "C161": "H170 1.08, H171 1.09, C162 1.54, W77 2.56", "H169": "W77 1.84"}, "bader_charges_e": {"W77": 0.21, "C161": -0.21, "H169": -0.19}, "work_function_eV": 3.0, "dipole_e_Å": 1.68}, {"state": "the products on the surface", "energy_eV": 0.56, "lengths_Å": {"C161–H169": 2.48, "H169–W77": 2.02, "C161–W77": 2.28}, "height_of_its_Mo_above_the_undisturbed_layer's_highest_heavy_atom_Å": 2.8, "bonded_neighbours_Å": {"W77": "H169 2.02, C161 2.28, 10 W at 2.72 to 3.24", "C161": "H170 1.09, H171 1.10, C162 1.54, W77 2.28", "H169": "W76 1.87, W77 2.02, W81 2.05"}, "bader_charges_e": {"W77": 0.38, "C161": -0.33, "H169": -0.47}, "work_function_eV": 3.0, "dipole_e_Å": 1.68}], "positions_Å": {"the reaction's top": "W77 10.06 4.35 12.80; Mo160 9.31 4.74 19.96; C161 10.46 4.68 15.31; C162 10.17 4.01 16.67; C163 10.24 4.98 17.85; C164 11.27 4.88 18.82; C165 11.33 5.78 19.92; C166 10.35 6.78 20.08; C167 9.30 6.87 19.14; C168 9.24 5.98 18.04; H169 10.38 3.34 14.31; H170 9.81 5.54 15.21; H171 11.48 5.04 15.29; H172 10.89 3.21 16.87; H173 9.19 3.56 16.67; H174 12.00 4.10 18.74; H175 12.13 5.68 20.65; H176 10.38 7.45 20.93; H177 8.52 7.63 19.25; H178 8.44 6.07 17.33; C179 9.14 0.01 19.79; C180 9.82 1.37 19.58; C181 9.10 2.49 20.27; C182 9.62 3.07 21.46; C183 8.95 4.13 22.12; C184 7.72 4.62 21.60; C185 7.19 4.05 20.42; C186 7.87 3.00 19.77; H187 9.69 -0.78 19.29; H188 9.09 -0.24 20.86; H189 8.12 0.01 19.40; H190 9.87 1.58 18.50; H191 10.85 1.33 19.94; H192 10.57 2.71 21.85; H193 9.38 4.57 23.01; H194 7.22 5.44 22.09; H195 6.26 4.43 20.01; H196 7.45 2.58 18.85"}}], "not_searched": ["No attack on the inhibitor was searched, since none of the usual sorts suits it and this precursor."], "rates": {"celsius": [150, 250, 350], "gas_pressure_Pa": 10, "log10_collisions_with_a_site_per_second": [4.2, 4.1, 4.1], "the_whole_molecule": {"vibrations": "estimated", "entropy_of_adsorption_J_per_mol_K_at_250_C_and_1_bar": -202, "desorption": {"log10_prefactor_per_second_at_250_C": 18.4, "arrhenius_activation_energy_eV_at_250_C": {"r²SCAN+rVV10": 0.74, "rev-vdW-DF2": 0.64, "optB88-vdW": 0.96}, "log10_rate_constant_per_second": {"r²SCAN+rVV10": [9.7, 11.4, 12.5], "rev-vdW-DF2": [10.8, 12.3, "at once"], "optB88-vdW": [6.9, 9.2, 10.6], "spread": [3.9, 3.1, null]}}, "log10_share_of_sites_taken_if_it_did_not_react": {"r²SCAN+rVV10": [-5.5, -7.2, -8.4], "rev-vdW-DF2": [-6.6, -8.1, -9.2], "optB88-vdW": [-2.8, -5.0, -6.6], "spread": [3.8, 3.1, 2.6]}}, "reactions": [{"equation": "Mo(PhEt)₂ → C₁₆H₁₉Mo* + H*, by C–H scission", "note": "By r²SCAN+rVV10 at 150 °C its H could return within a second, so its rate holds only if that H is carried off.", "vibrations": "estimated", "over_its_transition_state_from_the_bound_molecule": {"log10_prefactor_per_second_at_250_C": 12.0, "arrhenius_activation_energy_eV_at_250_C": {"r²SCAN+rVV10": 1.83, "rev-vdW-DF2": 1.89, "optB88-vdW": 1.98}, "log10_rate_constant_per_second": {"r²SCAN+rVV10": [-9.8, -5.6, -2.8], "rev-vdW-DF2": [-10.5, -6.2, -3.3], "optB88-vdW": [-11.6, -7.1, -4.1], "spread": [1.8, 1.5, 1.3]}}, "log10_reverse_rate_constant_per_second": {"r²SCAN+rVV10": [5.8, 7.2, 8.1], "rev-vdW-DF2": [7.1, 8.2, 9.0], "optB88-vdW": [7.0, 8.1, 8.9], "spread": [1.3, 1.0, 0.9]}, "log10_chance_that_a_colliding_molecule_reacts_before_it_leaves": {"r²SCAN+rVV10": [-19.4, -17.0, -15.3], "rev-vdW-DF2": [-21.3, -18.5, -16.5], "optB88-vdW": [-18.6, -16.3, -14.7], "spread": [2.7, 2.2, 1.8]}, "log10_rate_per_site_per_second": {"r²SCAN+rVV10": [-15.3, -12.9, -11.2], "rev-vdW-DF2": [-17.1, -14.3, -12.4], "optB88-vdW": [-14.4, -12.2, -10.6], "spread": [2.7, 2.1, 1.8]}}]}, "notes_on_the_results": {"doubts": ["The relaxation of the free precursor ran out of steps, with a largest force of 0.04 eV/Å."]}}, "on_the_layer_with_one_molecule_missing": {"doubts": ["Some of these results are doubtful; see the notes after them."], "the_layer_alone": {"room_above_the_roomiest_site_Å": 3.5, "work_function_eV": 3.66, "dipole_e_Å": 1.14}, "binding": {"value": {"quantity": "adsorption energy of the whole precursor, which is negative where it binds", "eV": {"r²SCAN+rVV10": -1.06, "optB88-vdW": -1.28, "rev-vdW-DF2": -0.93}, "agreement": "The slab's 3 methods with dispersion agree on the sign, and span 0.35 eV, or 33% of r²SCAN+rVV10's value."}, "held_by": "no bond or hydrogen bond, going by distances", "shortest_distances_Å": {"its H to an inhibitor's H": 2.04}, "height_of_its_Mo_above_the_undisturbed_layer's_highest_heavy_atom_Å": 2.1, "bader_charge_of_the_bound_molecule_e": 0.22}, "reactions": [{"sort": "scission of one of its C–H bonds", "equation": "Mo(PhEt)₂ → C₁₆H₁₉Mo* + H*, by C–H scission", "outcome": "DFT converged a saddle, which in the learned potential leads from the whole precursor to the products. On the way in between the inhibitors, the potential found no hump that lay above both its own top of the reaction and a level 1.1 eV under the gas.", "values": [{"quantity": "energy of the saddle, from the layer and the gas apart", "eV": {"r²SCAN+rVV10": -0.2, "optB88-vdW": -0.21, "rev-vdW-DF2": -0.01}, "agreement": "The slab's 3 methods with dispersion agree on the sign, and span 0.20 eV, or 100% of r²SCAN+rVV10's value."}, {"quantity": "barrier, from the bound precursor to the saddle", "eV": {"r²SCAN+rVV10": 0.86, "optB88-vdW": 1.07, "rev-vdW-DF2": 0.92}, "agreement": "The slab's 3 methods with dispersion span 0.21 eV, or 24% of r²SCAN+rVV10's value."}, {"quantity": "that top less the same reaction's on the clean face, each from its own reactants apart, in its own cell and at its own best site, which needn't be the same one", "eV": {"r²SCAN+rVV10": 4.12, "optB88-vdW": 3.22, "rev-vdW-DF2": 3.69}, "agreement": "The slab's 3 methods with dispersion agree on the sign, and span 0.90 eV, or 22% of r²SCAN+rVV10's value."}, {"quantity": "reaction energy with all the products on the surface, from the layer and the gas apart", "eV": {"r²SCAN+rVV10": -1.28, "optB88-vdW": -1.15, "rev-vdW-DF2": -1.0}, "agreement": "The slab's 3 methods with dispersion agree on the sign, and span 0.28 eV, or 22% of r²SCAN+rVV10's value."}], "states": [{"state": "the reaction's top", "energy_eV": -0.2, "lengths_Å": {"C146–H154": 1.5, "H154–W78": 1.95, "C146–W78": 2.52}, "height_of_its_Mo_above_the_undisturbed_layer's_highest_heavy_atom_Å": 2.6, "bonded_neighbours_Å": {"W78": "H154 1.95, C146 2.52, 10 W at 2.69 to 3.20", "C146": "H155 1.10, H156 1.10, C147 1.52, W78 2.52", "H154": "W78 1.95, W66 2.02, W83 2.14"}, "bader_charges_e": {"W78": 0.17, "C146": -0.29, "H154": -0.22}, "work_function_eV": 3.0, "dipole_e_Å": 1.67}, {"state": "the products on the surface", "energy_eV": -1.28, "lengths_Å": {"C146–H154": 2.78, "H154–W78": 1.92, "C146–W78": 2.31}, "height_of_its_Mo_above_the_undisturbed_layer's_highest_heavy_atom_Å": 2.3, "bonded_neighbours_Å": {"W78": "H154 1.92, C146 2.31, 10 W at 2.69 to 3.17", "C146": "H155 1.15, H156 1.15, C147 1.56, W78 2.31, W77 2.37, W82 2.52", "H154": "W78 1.92, W83 1.98, W66 2.03"}, "bader_charges_e": {"W78": 0.36, "C146": -0.49, "H154": -0.5}, "work_function_eV": 3.05, "dipole_e_Å": 1.63}], "positions_Å": {"the reaction's top": "W66 -0.61 8.22 12.67; W78 -3.08 7.05 12.66; W83 -3.30 9.87 12.58; Mo145 -2.71 8.66 19.43; C146 -2.02 7.46 14.91; C147 -2.57 8.39 15.98; C148 -2.50 7.75 17.34; C149 -3.67 7.22 17.94; C150 -3.62 6.59 19.21; C151 -2.38 6.44 19.88; C152 -1.20 6.96 19.28; C153 -1.26 7.61 18.03; H154 -2.28 8.43 13.79; H155 -0.96 7.21 15.08; H156 -2.55 6.49 14.91; H157 -3.61 8.62 15.75; H158 -2.02 9.34 15.98; H159 -4.62 7.35 17.44; H160 -4.53 6.21 19.67; H161 -2.33 5.97 20.85; H162 -0.25 6.87 19.80; H163 -0.36 8.02 17.59; C164 -0.54 12.90 19.18; C165 -0.73 11.44 18.77; C166 -1.87 10.79 19.51; C167 -3.18 10.84 18.98; C168 -4.28 10.29 19.69; C169 -4.06 9.68 20.95; C170 -2.75 9.61 21.49; C171 -1.66 10.17 20.77; H172 0.26 13.36 18.60; H173 -1.45 13.47 19.01; H174 -0.29 12.98 20.24; H175 0.19 10.87 18.95; H176 -0.93 11.38 17.69; H177 -3.34 11.30 18.01; H178 -5.27 10.32 19.27; H179 -4.89 9.24 21.49; H180 -2.58 9.13 22.44; H181 -0.66 10.10 21.18"}}], "not_searched": ["No attack on the inhibitor was searched, since none of the usual sorts suits it and this precursor."], "rates": {"celsius": [150, 250, 350], "gas_pressure_Pa": 10, "log10_collisions_with_a_site_per_second": [4.2, 4.1, 4.1], "the_whole_molecule": {"vibrations": "estimated", "entropy_of_adsorption_J_per_mol_K_at_250_C_and_1_bar": -202, "desorption": {"log10_prefactor_per_second_at_250_C": 18.4, "arrhenius_activation_energy_eV_at_250_C": {"r²SCAN+rVV10": 0.95, "rev-vdW-DF2": 0.82, "optB88-vdW": 1.17}, "log10_rate_constant_per_second": {"r²SCAN+rVV10": [7.1, 9.3, 10.8], "rev-vdW-DF2": [8.7, 10.6, 11.8], "optB88-vdW": [4.5, 7.2, 9.0], "spread": [4.2, 3.4, 2.8]}}, "log10_share_of_sites_taken_if_it_did_not_react": {"r²SCAN+rVV10": [-3.0, -5.2, -6.7], "rev-vdW-DF2": [-4.5, -6.5, -7.7], "optB88-vdW": [-0.5, -3.1, -4.9], "spread": [4.0, 3.4, 2.8]}}, "reactions": [{"equation": "Mo(PhEt)₂ → C₁₆H₁₉Mo* + H*, by C–H scission", "note": "By r²SCAN+rVV10 at 150 °C its H could return within a second, so its rate holds only if that H is carried off.", "vibrations": "estimated", "over_its_transition_state_from_the_bound_molecule": {"log10_prefactor_per_second_at_250_C": 12.8, "arrhenius_activation_energy_eV_at_250_C": {"r²SCAN+rVV10": 0.63, "rev-vdW-DF2": 0.69, "optB88-vdW": 0.84}, "log10_rate_constant_per_second": {"r²SCAN+rVV10": [5.3, 6.7, 7.7], "rev-vdW-DF2": [4.6, 6.1, 7.2], "optB88-vdW": [2.8, 4.7, 6.0], "spread": [2.5, 2.0, 1.7]}}, "log10_reverse_rate_constant_per_second": {"r²SCAN+rVV10": [0.4, 2.8, 4.5], "rev-vdW-DF2": [1.5, 3.7, 5.2], "optB88-vdW": [2.1, 4.2, 5.6], "spread": [1.7, 1.4, 1.1]}, "log10_chance_that_a_colliding_molecule_reacts_before_it_leaves": {"r²SCAN+rVV10": [-1.9, -2.6, -3.1], "rev-vdW-DF2": [-4.1, -4.4, -4.6], "optB88-vdW": [-1.8, -2.5, -3.0], "spread": [2.3, 1.9, 1.6]}, "log10_rate_per_site_per_second": {"r²SCAN+rVV10": [2.3, 1.5, 1.0], "rev-vdW-DF2": [0.1, -0.3, -0.5], "optB88-vdW": [2.3, 1.6, 1.1], "spread": [2.2, 1.9, 1.6]}}]}, "notes_on_the_results": {"doubts": ["The relaxation of the free precursor ran out of steps, with a largest force of 0.04 eV/Å."]}}, "run_times": ["annealing of the layer with the learned potential PET-MAD and D3(BJ), 2 runs (144 to 159 atoms): 554 to 580 s each on 16 vCPUs (AMD EPYC).", "search for the precursor's poses on the layer with the learned potential PET-MAD and D3(BJ), 2 runs (181 to 196 atoms): 1,010 to 1,023 s each on 16 vCPUs (AMD EPYC).", "search for the precursor's reaction in the layer with the learned potential PET-MAD and D3(BJ), 2 runs (181 to 196 atoms): 2,309 to 2,932 s each on 16 vCPUs (AMD EPYC, Intel Xeon).", "r²SCAN+rVV10 relaxation of a molecule in the DFT code, with the learned potential PET-MAD choosing the steps, 2 runs (37 atoms): 326 to 359 s each on 16 vCPUs (AMD EPYC).", "r²SCAN+rVV10 single point of a molecule in the DFT code, with a search for lower electronic states (37 atoms): 54 s on 16 vCPUs (AMD EPYC).", "r²SCAN+rVV10 relaxation, with the learned potential PET-MAD choosing the steps, 11 runs (144 to 196 atoms): 75 to 1,228 s each on 16 vCPUs (AMD EPYC, Intel Xeon).", "anneals by molecular dynamics, and relaxations with a learned potential, and not DFT, 6 runs (181 to 196 atoms): 165 to 209 s each on one shared H100.", "r²SCAN+rVV10 single point, with a search for lower electronic states, 8 runs (144 to 196 atoms): 1,231 to 4,554 s each on 16 vCPUs (AMD EPYC, Intel Xeon).", "r²SCAN+rVV10 search for a saddle in the DFT code, with the learned potential PET-MAD choosing the steps, 4 runs (181 to 196 atoms): 804 to 1,461 s each on 16 vCPUs (AMD EPYC, Intel Xeon).", "rev-vdW-DF2 single point, with a search for lower electronic states, 8 runs (144 to 196 atoms): 534 to 2,447 s each on 16 vCPUs (AMD EPYC, Intel Xeon).", "optB88-vdW single point, with a search for lower electronic states, 8 runs (144 to 196 atoms): 575 to 3,271 s each on 16 vCPUs (AMD EPYC, Intel Xeon).", "rev-vdW-DF2 single point of a molecule in the DFT code, with a search for lower electronic states (37 atoms): 45 s on 16 vCPUs (Intel Xeon).", "optB88-vdW single point of a molecule in the DFT code, with a search for lower electronic states (37 atoms): 25 s on 16 vCPUs (AMD EPYC)."]}